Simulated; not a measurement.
{"formula": "CsI2", "space_group": "C2/m", "property": "orbital make-up of the electronic states", "method": {"name": "r²SCAN+rVV10, with Löwdin's projections of the states", "program": "our DFT code", "known_error": "In our tests on 61 crystals, our DFT code and VASP agreed within 0.05 eV on a centre and 1 point on a share nine times in ten, but another choice of orbitals often changes a share by 10 to 60% of itself, and typically moves a centre by 0.1 eV, or by 0.3 for an early metal's d and 0.7 for a metal's p."}, "notes": ["Our DFT code projects the states on free atoms' orbitals, made orthogonal by Löwdin's method, and our own script averages over energy, so counts and shares are approximate.", "A shell's centre is the mean energy of the middle 80% of its filled states, over all its element's atoms, and its marks are the means around their 10% and 90% points. Its count includes its share of the bonds, so a formally empty shell has one too.", "Energies are from the valence-band top, and states are counted down to −17 eV. A shell may have gaps between its marks, so its centre is a mean and needn't be a level. Weight in a distant band can pull a mark far out, and the centre too.", "The shares of the highest filled and the lowest empty state are means over any states that are degenerate with them. Those within 0.3 eV can differ, since a flatter band nearby can outweigh that state.", "The rest of the states lies in shells that aren't named, such as most elements' outer s, or in no orbital, as between the atoms. Most metals' empty p shells aren't projected on, so their neighbours' counts and shares take in part of that weight.", "The empty d shell of Cs isn't projected on, so the other atoms' shares take in part of that weight.", "These states are calculated without spin–orbit coupling, which would split Cs 5p and I 5p.", "The remaining notes are on the crystal's structure and ground state.", "The gap of a halide in r²SCAN+rVV10 is typically 25 to 35% too narrow, by our tests."], "values": {"filled_shells": {"Cs 5p": {"electrons_per_atom": 6.0, "centre_eV": -7.52, "lower_mark_eV": -7.6, "upper_mark_eV": -7.4}, "I 5p": {"electrons_per_atom": 5.4, "centre_eV": -1.4, "lower_mark_eV": -3.3, "upper_mark_eV": -0.5}}, "shares_within_0.3_eV_of_the_valence_band_top_percent": {"I 5p": 96, "the rest": 4}, "shares_within_0.3_eV_of_the_conduction_band_bottom_percent": {"I 5p": 95, "the rest": 5}, "shares_of_the_highest_filled_state_percent": {"I 5p": 96, "the rest": 4}, "shares_of_the_lowest_empty_state_percent": {"I 5p": 91, "the rest": 9}}, "structure": {"cell": {"a": 9.924, "b": 7.042, "c": 9.447, "beta": 90.44}, "sites": [["Cs", "4i", 0.2244, 0, 0.2346], ["I", "4i", 0.1512, 0, 0.8373], ["I", "4i", 0.3946, 0, 0.6056]], "relaxed_in": "r²SCAN+rVV10", "starting_structure": "a calculated one from the Alexandria database"}, "ground_state": {"method": "r²SCAN+rVV10", "program": "our DFT code", "energy_above_hull_meV_per_atom": 51, "magnetic_order": "none"}, "notes_on_the_results": {"notes": ["The highest energy at which Cs 5p holds most of the states is −7.36 eV, and the next band begins 3.25 eV above that."]}, "run_times": {"this_property": ["Our DFT code, r²SCAN+rVV10 single point with density of states (6 atoms, 75 k-points, 600-point k-mesh for the density of states): 32 s on 16 vCPUs (Intel Xeon)."]}}